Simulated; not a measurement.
{"formula": "Ba3P4O13", "space_group": "P-1", "property": "surface energy and band edges", "of": {"face": "(0 0 1)", "terminations": ["Ba, with 2 O at 0.28 Å beneath it as cut", "2 O, with O at 0.38 Å beneath it as cut"]}, "method": {"name": "r²SCAN on a slab", "program": "dft"}, "notes": ["The cut breaks 12.5 Ba–O (2.67 to 3.13 Å) bonds per nm², for the two new faces together.", "The slab's two sides differ, so its energy and stress are their means, and any pair of numbers is in the order of the terminations.", "The slab is bare and stoichiometric. A learned potential (PET-OMat) chose its cut.", "The remaining notes are on the crystal's structure and ground state.", "The gap in r²SCAN is typically 20 to 30% too narrow, by our tests."], "caution": "Some of these results are doubtful; see the notes after them.", "structure": {"cell": {"a": 7.592, "b": 8.655, "c": 10.611, "alpha": 108.08, "beta": 104.58, "gamma": 102.47}, "sites": [["Ba", "1a", 0, 0, 0], ["Ba", "1f", 0.5, 0, 0.5], ["Ba", "2i", 0.1327, 0.221, 0.7287], ["Ba", "2i", 0.3492, 0.7695, 0.7707], ["P", "2i", 0.1626, 0.5413, 0.366], ["P", "2i", 0.1741, 0.2047, 0.3641], ["P", "2i", 0.3418, 0.8191, 0.1453], ["P", "2i", 0.3481, 0.4802, 0.1355], ["O", "2i", 0.0314, 0.8847, 0.7408], ["O", "2i", 0.0383, 0.5155, 0.7338], ["O", "2i", 0.1925, 0.4091, 0.439], ["O", "2i", 0.2021, 0.8363, 0.224], ["O", "2i", 0.2051, 0.1439, 0.4851], ["O", "2i", 0.2153, 0.3074, 0.0318], ["O", "2i", 0.2303, 0.715, 0.483], ["O", "2i", 0.3011, 0.6136, 0.0688], ["O", "2i", 0.3112, 0.5418, 0.283], ["O", "2i", 0.3114, 0.8841, 0.0267], ["O", "2i", 0.3245, 0.2027, 0.2947], ["O", "2i", 0.4421, 0.4983, 0.8221], ["O", "2i", 0.4489, 0.1035, 0.7558]], "relaxed_in": "r²SCAN", "starting_structure": "a measured one from the Crystallography Open Database", "slab": {"atoms": 120, "thickness_A": 28.4, "surface_cell": {"a": 7.59, "b": 8.66, "gamma": 102.5}}}, "values": {"mean_surface_energy_J_per_m2": null, "ionisation_energy_eV": null, "electron_affinity_eV": null}, "ground_state": {"method": "r²SCAN", "program": "dft", "energy_above_hull_meV_per_atom": 1, "magnetic_order": "none"}, "notes_on_the_results": {"notes": ["As cut, the slab has an electric field inside, from a polar cut or from charge that passes between its sides, and it wasn't relaxed. Another termination of this face needn't have one. Such a field tilts a slab's levels, and makes its energy depend on its thickness. So its figures are unreliable, and none is given as a value."], "on_the_method": {"known_error": "None applies, since it gives no value."}}, "run_times": {"this_property": ["The learned potential PET-OMat, first guess at the structure, which DFT may not use (40 atoms): 19 s on 4 vCPUs (Intel Xeon).", "The learned potential PET-OMat, screening and relaxations of candidate slabs, 5 runs: from 3.2 min (at most 128 atoms, 1 face) to 15 min (at most 128 atoms, 14 faces) on 16 vCPUs, summing to 44 min.", "r²SCAN relaxation in a fixed cell, 6 runs (cell with vacuum): from 43 s (80 atoms, 6 k-points, 6 steps) to 2.8 min (200 atoms, 2 k-points, 7 steps) on 16 vCPUs, summing to 9.0 min.", "r²SCAN single point, 19 runs: from 7 s (40 atoms, 24 k-points) to 15 min (120 atoms, 56 k-points, cell with vacuum) on 16 vCPUs, summing to 46 min.", "r²SCAN single point with band energies, 5 runs: from 5 s (40 atoms, 12 k-points, bands at 1 k-point) to 5.3 min (120 atoms, 6 k-points, bands at 17 k-points, cell with vacuum) on 16 vCPUs, summing to 13 min.", "HSE06 single point with band energies (40 atoms, 12 k-points, bands at 1 k-point): 27 s on 32 vCPUs (AMD EPYC).", "HSE06 single point, 3 runs (cell with vacuum): from 61 s (80 atoms, 4 k-points) to 5.3 min (120 atoms, 2 k-points) on 16 vCPUs, summing to 7.7 min.", "Together these used 32 vCPU-hours.", "These runs were for 5 cuts of its faces together."]}}